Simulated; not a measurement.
{"formula": "Tl2Hg3Te4", "space_group": "C2/c", "property": "relaxed structure and ground state", "method": {"name": "PBEsol", "program": "VASP 6.6.1", "in_general": "The crystal is relaxed with density functional theory in VASP, a plane-wave PAW code, using PBEsol, a GGA functional, with spin. DFT starts from a learned potential's guess (PET-MAD or PET-OMat) where that lies near the starting structure, and from the starting structure too where the guess goes far. A few collinear magnetic orders are tried wherever a moment survives, and the relaxation keeps the starting symmetry unless such an order lowers it. All this is at 0 K, for perfectly ordered crystals, without zero-point energy, spin–orbit coupling, a Hubbard U or long-range dispersion forces. VASP gives the energies, forces and stresses, and our own optimiser moves the atoms and the cell, with the stress corrected for the finite cutoff.", "caveats": ["Spin–orbit coupling, which is left out, may narrow or close this gap. In our tests on 202 insulators with thallium, pooled over methods from PBE and r²SCAN to hybrids and G₀W₀, it took 0.15 eV off the gap in the median, and up to 1.0."]}, "values": {"volume_Å3_per_atom": 31.15, "density_g_per_cm3": 9.01, "formation_energy_eV_per_atom": -0.166, "band_gap_eV": 0.39, "least_direct_gap_eV": 0.39, "magnetic_order": "none"}, "structure": {"cell": {"a": 12.609, "b": 7.433, "c": 13.594, "beta": 118.34}, "sites": [["Tl", "8f", 0.1525, 0.0833, 0.041], ["Hg", "4e", 0, 0.1404, 0.25], ["Hg", "8f", 0.0623, 0.3743, 0.6487], ["Te", "8f", 0.1096, 0.3689, 0.4392], ["Te", "8f", 0.1905, 0.0953, 0.777]], "relaxed_in": "PBEsol", "starting_structure": "a measured one from the Crystallography Open Database", "before_relaxation": {"space_group": "C2/c", "cell": {"a": 12.648, "b": 7.357, "c": 13.701, "beta": 117.48}, "sites": [["Tl", "8f", 0.1516, 0.0912, 0.0383], ["Hg", "4e", 0, 0.1381, 0.25], ["Hg", "8f", 0.0692, 0.3858, 0.6519], ["Te", "8f", 0.1053, 0.3702, 0.4337], ["Te", "8f", 0.185, 0.0987, 0.7702]]}}, "measured": ["Measured at an unlisted temperature: a = 12.648 Å, b = 7.357 Å, c = 13.701 Å and β = 117.48° (Johnsen et al., Chemistry of Materials, 2011; COD 4000819). The relaxed volume is 0.9% smaller. In the measured cell, the relaxed fractional coordinates put every atom within 0.12 Å of its measured place."], "notes_on_the_results": {"notes": ["Relaxed Tl₂Hg₃Te₄: space group C2/c, 18 atoms in the primitive cell, 31.15 Å³ per atom, 9.01 g/cm³", "Neighbours: Tl has 5 Te at 3.29 to 3.84 Å, 2 Hg at 3.47 and 3.86 Å and 1 Tl at 3.67 Å [1 more Te at 4.04 Å]. Hg1 has 4 Te (2 at 2.83 and 2 at 2.85 Å) [HgTe₄ tetrahedron, angles 103 to 120°]. Hg2 has 4 Te (2 at 2.70, 1 at 3.17 and 1 at 3.23 Å, the nearest two 160° apart) and 1 Tl at 3.47 Å [HgTe₄, with angles of 74 to 160°]. Te1 has 3 Hg (1 at 2.70, 1 at 2.83 and 1 at 3.17 Å) and 2 Tl at 3.29 and 3.58 Å. Te2 has 3 Hg (1 at 2.70, 1 at 2.85 and 1 at 3.23 Å, the nearest two 100° apart) and 3 Tl (1 at 3.29, 1 at 3.33 and 1 at 3.84 Å). The shortest Hg–Hg distance is 3.76 Å.", "DFT ends in this structure both from the starting structure and from a learned potential's guess.", "Formation energy: −0.166 eV per atom, from hcp Tl (space group P6_3/mmc), solid Hg (space group R-3m) and trigonal Te (space group P3_121).", "Magnetism: no moments survive from a start with parallel spins.", "Band gap (PBEsol): 0.39 eV, direct, at Γ. Spin–orbit coupling, which is left out, may narrow or close this gap. In our tests on 202 insulators with thallium, pooled over methods from PBE and r²SCAN to hybrids and G₀W₀, it took 0.15 eV off the gap in the median, and up to 1.0."]}, "run_times": {"this_calculation": ["VASP, PBEsol single point, 4 runs (18 atoms): from 61 s (15 k-points, spin-polarised, light settings) to 6.7 min (4×4×4 k-mesh) on 32 vCPUs, summing to 15 min.", "The learned potential PET-OMat, finite-difference Hessian to precondition DFT's relaxation, 3 runs (18 atoms): 9 to 12 s each on 4 vCPUs (AMD EPYC), summing to 33 s.", "VASP, PBEsol relaxation, 3 runs (18 atoms): from 6.0 min (48 k-points, 3 steps) to 7.5 min (15 k-points, 6 steps) on 32 vCPUs, summing to 21 min.", "VASP, PBEsol single point with band energies (18 atoms, 48 k-points, bands at 112 k-points): 14 min on 32 vCPUs (AMD EPYC).", "Together these used 26 vCPU-hours."]}}